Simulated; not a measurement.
{"material": "amorphous H₃₀Si₂₉N₂₇C₁₄ at 2.212 g/cm³", "family": "covalent amorphous films", "design": {"base": "Si", "second": "H", "second_percent": 30, "third": "N", "third_percent": 27, "fourth": "C", "fourth_percent": 14, "packing": 85}, "nominal_atomic_percent": {"C": 14.0, "H": 30.0, "N": 27.0, "Si": 29.0}, "method": "One cell of this glass, which learned potentials quenched from the melt and DFT then relaxed. One cell's values scatter about the glass's. Springs hindered gas molecules from forming while it was hot, and where there is Si they also hinder any O from bonding to C or H. The density is an input. So fast a quench leaves far more dangling bonds than a real film has, and the composition may really crystallise or unmix. VASP then calculated the cells in r²SCAN+rVV10 at one k-point, without spin. A cell counts as relaxed if no force is over 0.15 eV/Å. A learned potential proposes how the ions follow a strain or a field, and directions in which it slides are pinned. That can leave one cell's modulus a fifth too high. The moduli are Voigt's averages, an upper bound. Neighbours are counted within 0.4 Å of the sum of their covalent radii but not across four-membered rings, and their means are over the atoms other than hydrogen. The mean bond length averages each kind of bond's median, and leaves out bonds to hydrogen. The formation energy is from the elements' crystals and molecules, whose runs had their own cutoff and k-meshes, with no correction. The electrons' responses are plain r²SCAN's. The spectrum is of independent electrons on a finer mesh, with the empty bands raised by HSE06's shift. The index is at 633 nm, from ε∞ in a finite field, with that spectrum's dispersion. A defect's absorption can pull a cell's index below √ε∞.", "check_against_measurements": {"summary": "Against measurements on deposited films, at their measured densities, this method's mean error, and its root-mean-square error in a change, were: Young's modulus 15% high and 31% (9 cases, and 4 with no value); index 31% high and 76% (10 cases, and 7 with no value); dielectric constant κ 4% low and 23% (13 cases, and 1 with no value). Over amorphous materials of all sorts, they were 1% high and 2% for 50 bond lengths, and 1% high and 13% for 53 coordination numbers. The index did no better than predicting no change. No formation energy or thermal conductivity was compared.", "properties": {"Young's modulus": {"bar": "missed, with an error in a change of 31%, against a bar of 22% and 143% for predicting no change", "least_change_taken_as_resolved": "37%"}, "dielectric constant κ": {"bar": "missed, with an error in a change of 23%, against a bar of 15% and 40% for predicting no change", "least_change_taken_as_resolved": "27%"}, "mean bond length": {"bar": "missed, with an error in a change of 2.7% among films, against a bar of 2% and 22% for predicting no change", "least_change_taken_as_resolved": "4%"}, "mean coordination number": {"bar": "missed, with an error in a change of 13% (15% among films), against a bar of 10% and 69% for predicting no change", "least_change_taken_as_resolved": "17%"}}, "failed": {"refractive index": "an error in a change of 76%, against a bar of 3.5% and 18% for predicting no change"}}, "atoms_in_the_cell": {"C": 18, "H": 39, "N": 35, "Si": 38}, "density_g_per_cm3": 2.212, "youngs_modulus_gpa": 125.75, "mean_coordination": 3.659, "mean_bond_length_angstrom": 1.802, "formation_energy_ev_per_atom": -0.471, "pressure_gpa": -1.69, "static_dielectric_constant": 6.511, "refractive_index": 2.024, "bulk_modulus_gpa": 76.255, "shear_modulus_gpa": 51.32, "electronic_dielectric_constant": 3.819, "hse06_gap_between_levels_at_gamma_ev": 1.781, "failures": [], "structure_from_the_learned_potential": {"cubic_cell_side_angstrom": 11.082, "positions_angstrom": {"C": [[4.732, 7.255, 3.812], [6.104, 0.883, 0.043], [8.203, 8.084, 1.695], [2.688, 0.628, 5.984], [5.02, 8.082, 8.532], [9.072, 10.655, 0.023], [10.82, 0.45, 7.781], [2.918, 5.373, 8.479], [7.835, 3.968, 6.105], [2.863, 7.721, 10.579], [10.222, 8.199, 7.175], [10.305, 1.43, 4.216], [0.639, 7.124, 4.492], [2.313, 9.311, 7.898], [0.859, 9.93, 10.686], [6.753, 3.707, 0.531], [3.525, 2.211, 1.052], [0.654, 3.692, 7.887]], "H": [[4.745, 7.342, 7.776], [6.388, 6.866, 6.727], [3.723, 5.103, 5.268], [5.774, 2.21, 2.474], [4.985, 7.327, 4.872], [1.662, 6.986, 4.817], [4.713, 10.025, 6.704], [7.032, 3.438, 10.58], [0.679, 7.341, 3.42], [8.702, 3.293, 6.199], [8.584, 9.728, 0.306], [0.256, 9.03, 10.447], [6.767, 1.52, 4.948], [9.854, 0.404, 8.289], [9.865, 6.34, 0.555], [0.125, 6.166, 4.567], [3.417, 0.862, 6.768], [9.035, 4.991, 3.262], [2.558, 6.878, 0.136], [10.747, 3.968, 7.519], [1.604, 5.412, 5.929], [9.387, 6.103, 5.523], [8.901, 8.698, 9.38], [4.499, 2.389, 6.705], [5.342, 0.371, 3.279], [8.313, 7.188, 2.335], [9.822, 4.478, 10.923], [2.874, 3.405, 6.489], [8.469, 1.97, 10.303], [6.092, 8.262, 8.432], [7.165, 10.297, 3.362], [3.288, 5.487, 1.509], [10.211, 2.471, 4.579], [7.165, 1.164, 7.846], [9.173, 8.536, 7.171], [9.543, 1.661, 1.5], [8.418, 8.501, 4.866], [10.741, 9.032, 7.662], [9.257, 10.578, 10.029]], "N": [[1.492, 3.656, 10.659], [8.41, 4.214, 3.088], [4.853, 5.759, 10.463], [2.274, 8.848, 2.182], [1.143, 3.24, 2.4], [3.387, 2.806, 4.002], [1.934, 0.514, 3.091], [9.896, 3.857, 0.642], [1.937, 1.259, 9.197], [4.251, 2.866, 9.476], [6.073, 6.319, 1.711], [10.786, 9.934, 2.399], [3.569, 10.478, 0.571], [3.623, 4.944, 2.3], [5.142, 3.004, 6.22], [7.293, 6.76, 7.169], [7.318, 1.983, 4.234], [0.606, 6.375, 9.13], [5.757, 4.449, 3.984], [9.473, 7.972, 9.794], [8.116, 10.596, 3.153], [5.627, 8.696, 0.128], [7.493, 6.263, 10.407], [0.514, 9.984, 5.255], [0.088, 1.363, 1.172], [4.338, 0.276, 3.242], [6.582, 1.919, 8.193], [1.437, 1.423, 6.206], [2.702, 9.259, 4.541], [4.821, 10.861, 9.189], [9.113, 5.556, 8.225], [6.149, 4.632, 8.435], [8.526, 1.807, 1.757], [5.338, 8.565, 3.016], [9.312, 8.505, 4.385]], "Si": [[10.786, 10.762, 0.8], [6.281, 8.052, 1.653], [7.943, 1.001, 0.204], [9.195, 9.278, 2.845], [8.551, 1.119, 3.451], [3.386, 0.535, 1.817], [2.088, 4.527, 6.975], [4.21, 9.677, 8.066], [8.487, 5.635, 6.577], [1.271, 4.737, 9.271], [5.11, 10.37, 10.869], [0.372, 3.112, 0.816], [1.337, 9.813, 3.383], [8.396, 3.567, 1.498], [3.236, 1.106, 4.275], [6.283, 5.456, 0.274], [2.892, 3.399, 2.428], [5.474, 2.337, 1.058], [1.256, 10.69, 8.968], [10.152, 6.931, 8.567], [10.689, 8.385, 5.385], [2.372, 9.22, 0.473], [7.29, 3.725, 4.321], [2.767, 2.396, 10.343], [3.62, 8.575, 3.305], [8.777, 7.211, 0.088], [2.162, 7.212, 8.905], [7.416, 5.863, 8.711], [4.539, 4.645, 9.161], [4.426, 3.852, 4.918], [0.579, 1.625, 2.846], [2.202, 9.873, 6.042], [6.464, 3.392, 7.259], [11.062, 0.502, 5.829], [5.079, 5.678, 2.955], [0.944, 1.882, 7.861], [4.67, 7.509, 10.261], [5.417, 1.441, 9.369]]}}, "structure_relaxed_by_dft": {"cubic_cell_side_angstrom": 11.082, "positions_angstrom": {"C": [[4.737, 7.279, 3.809], [6.118, 0.87, 0.083], [8.2, 8.083, 1.711], [2.73, 0.762, 5.853], [4.905, 8.093, 8.519], [9.067, 10.621, 0.031], [10.784, 0.486, 7.757], [2.869, 5.11, 8.566], [7.804, 3.975, 6.092], [2.798, 7.636, 10.596], [10.373, 8.114, 7.223], [10.293, 1.422, 4.227], [0.72, 7.093, 4.492], [2.386, 9.837, 7.794], [0.869, 9.973, 10.652], [6.755, 3.702, 0.525], [3.531, 2.211, 1.038], [0.577, 3.668, 7.887]], "H": [[4.545, 7.374, 7.769], [6.343, 6.913, 6.725], [3.664, 5.172, 5.228], [5.761, 2.263, 2.476], [5.013, 7.358, 4.866], [1.747, 6.955, 4.82], [4.819, 10.042, 6.688], [7.037, 3.437, 10.574], [0.732, 7.313, 3.417], [8.672, 3.303, 6.202], [8.577, 9.697, 0.319], [0.264, 9.081, 10.382], [6.736, 1.494, 4.935], [9.822, 0.494, 8.28], [9.829, 6.314, 0.626], [0.189, 6.14, 4.592], [3.475, 0.939, 6.631], [9.027, 4.949, 3.285], [2.499, 6.839, 0.212], [10.645, 3.902, 7.562], [1.584, 5.509, 6.074], [9.374, 6.109, 5.507], [8.959, 8.663, 9.378], [4.412, 2.49, 6.75], [5.36, 0.472, 3.191], [8.287, 7.176, 2.341], [9.912, 4.675, 0.082], [2.723, 3.404, 6.318], [8.475, 1.945, 10.322], [5.983, 8.231, 8.389], [7.161, 10.282, 3.344], [3.437, 5.444, 1.33], [10.207, 2.463, 4.594], [7.219, 1.199, 7.842], [9.384, 8.611, 7.283], [9.566, 1.643, 1.519], [8.494, 8.431, 4.91], [11.066, 8.821, 7.705], [9.271, 10.547, 10.038]], "N": [[1.492, 3.602, 10.728], [8.378, 4.193, 3.094], [4.839, 5.726, 10.472], [2.264, 8.878, 2.17], [1.146, 3.231, 2.406], [3.409, 2.879, 3.932], [1.945, 0.534, 3.044], [9.886, 3.841, 0.665], [1.897, 1.337, 9.235], [4.328, 2.808, 9.532], [6.087, 6.315, 1.712], [10.792, 9.933, 2.411], [3.56, 10.463, 0.523], [3.652, 4.964, 2.205], [5.079, 3.067, 6.249], [7.25, 6.765, 7.156], [7.279, 1.968, 4.219], [0.484, 6.144, 9.381], [5.734, 4.478, 4.006], [9.505, 7.926, 9.814], [8.13, 10.569, 3.21], [5.625, 8.674, 0.1], [7.48, 6.264, 10.402], [0.532, 9.998, 5.227], [0.037, 1.357, 1.202], [4.362, 0.311, 3.189], [6.611, 1.933, 8.193], [1.435, 1.398, 6.202], [2.712, 9.309, 4.522], [4.919, 10.855, 9.184], [9.052, 5.545, 8.202], [6.123, 4.637, 8.441], [8.533, 1.786, 1.767], [5.289, 8.542, 2.97], [9.384, 8.472, 4.42]], "Si": [[10.79, 10.742, 0.796], [6.267, 8.053, 1.628], [7.948, 0.97, 0.222], [9.22, 9.255, 2.881], [8.542, 1.11, 3.464], [3.392, 0.522, 1.766], [2.032, 4.49, 7.02], [4.175, 9.758, 8.031], [8.458, 5.653, 6.562], [1.215, 4.609, 9.339], [5.13, 10.35, 10.856], [0.358, 3.087, 0.837], [1.354, 9.84, 3.385], [8.386, 3.544, 1.497], [3.268, 1.192, 4.186], [6.272, 5.455, 0.265], [2.891, 3.434, 2.369], [5.468, 2.35, 1.049], [1.314, 10.752, 8.915], [10.192, 6.819, 8.625], [10.787, 8.352, 5.417], [2.354, 9.174, 0.425], [7.25, 3.717, 4.326], [2.782, 2.391, 10.343], [3.591, 8.587, 3.296], [8.768, 7.194, 0.096], [2.056, 7.014, 8.791], [7.38, 5.868, 8.703], [4.51, 4.583, 9.19], [4.378, 3.906, 4.932], [0.571, 1.632, 2.862], [2.269, 10.031, 6.012], [6.444, 3.406, 7.263], [11.052, 0.495, 5.841], [5.072, 5.693, 2.945], [0.932, 1.893, 7.85], [4.576, 7.48, 10.244], [5.472, 1.418, 9.387]]}}, "run_times": ["melt and quenches on learned NEPs in LAMMPS, and an anneal on PET-MAD-S 1.6, 6 runs (127 to 130 atoms): 3,832 to 4,075 s each on 4 vCPUs (Intel Xeon).", "r²SCAN+rVV10 relaxation in VASP, 6 runs (127 to 130 atoms): 359 to 1,983 s each on 16 vCPUs (AMD EPYC).", "r²SCAN response to a field in VASP, 4 runs (127 to 130 atoms): 887 to 1,617 s each on 16 vCPUs (AMD EPYC, Intel Xeon).", "r²SCAN+rVV10 force constants in VASP, 4 runs (127 to 130 atoms): 515 to 1,048 s each on 16 vCPUs (AMD EPYC, Intel Xeon).", "r²SCAN+rVV10 elastic constants in VASP, 6 runs (127 to 130 atoms): 770 to 1,396 s each on 16 vCPUs (AMD EPYC, Intel Xeon).", "HSE06 levels in VASP, 4 runs (127 to 130 atoms): 107 to 151 s each on 16 vCPUs (AMD EPYC, Intel Xeon).", "r²SCAN optical spectrum in VASP, 4 runs (127 to 130 atoms): 393 to 697 s each on 16 vCPUs (AMD EPYC, Intel Xeon).", "r²SCAN response to a field in VASP (again, by damped steps, as the Born charges had missed their sum rule) (130 atoms): 2,289 s on 16 vCPUs (AMD EPYC)."]}